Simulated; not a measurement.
{"formula": "TiPdB", "space_group": "Cmcm", "property": "electric field gradients and quadrupole couplings", "method": {"name": "r²SCAN", "program": "our DFT code", "known_error": "In our tests on 74 crystals, 83 quadrupole couplings of various elements lay typically 10% from the measured ones, and within 25% four times in five, though small ones can be far off."}, "notes": ["The gradients are for atoms at rest. Vzz is the tensor's principal value of largest size. A coupling is the size of eQVzz/h, for the isotope's tabulated quadrupole moment Q (Stone, IAEA, INDC(NDS)-0833, 2021).", "The gradient at Pd is what is left of large parts that cancel. In our repeats of gradients over 0.3 × 10²¹ V/m² that passed our other checks, our DFT code's and VASP's sizes differed by over a quarter at 3 of 36 sites of Pd and 12 of 55 of Pt."], "caution": "Some of these results are doubtful; see the notes after them.", "values": {"sites": {"Ti": {"Vzz_1e21_V_per_m2": 1.27, "asymmetry": 0.15, "isotope": "49Ti", "quadrupole_coupling_size_MHz": 7.6, "highest_NQR_line_MHz": 1.63}, "Pd": {"Vzz_1e21_V_per_m2": -9.59, "asymmetry": 0.08, "isotope": "105Pd", "quadrupole_coupling_size_MHz": 153, "highest_NQR_line_MHz": 45.8}, "B": {"Vzz_1e21_V_per_m2": -0.35, "asymmetry": 0.11, "Vzz_axis": "along c", "isotope": "11B", "quadrupole_coupling_size_MHz": 0.34, "highest_NQR_line_MHz": 0.17}}}, "structure": {"cell": {"a": 3.209, "b": 14.651, "c": 3.037}, "sites": [["Ti", "4c", 0, 0.087, 0.25], ["Pd", "4c", 0, 0.3095, 0.25], ["B", "4c", 0, 0.4706, 0.25]], "relaxed_in": "r²SCAN", "starting_structure": "a calculated one from the Alexandria database"}, "ground_state": {"method": "r²SCAN", "program": "our DFT code", "energy_above_hull_meV_per_atom": 75, "magnetic_order": "none"}, "notes_on_the_results": {"notes": ["By Löwdin's projections, B's p orbital along the axis of Vzz holds 0.87 electrons, and the two across it 0.95 each on average. These counts move charge from anions to cations, so they compare only between sites with like neighbours, and to about 0.03 electron. In our tests an imbalance of under 0.2 electron followed the gradient poorly.", "At Ti and Pd, a coarser mesh of k-points may change the gradient by up to a quarter, or by 0.04 × 10²¹ V/m² where it is small."]}, "run_times": {"this_property": ["Our DFT code, r²SCAN single point with electric field gradients (6 atoms, 5,760 k-points): 9 s on 16 vCPUs (AMD EPYC).", "Our DFT code, r²SCAN single point with electric field gradients (6 atoms, 2,700 k-points): 28 s on 4 vCPUs (AMD EPYC).", "Our DFT code, r²SCAN single point (6 atoms, 1,200 k-points): 20 s on 4 vCPUs (AMD EPYC).", "Together these used 5.6 vCPU-minutes."]}}